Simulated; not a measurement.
{"formula": "HfZr8", "space_group": "I4/mmm", "property": "plasma frequency and Fermi velocity", "method": {"name": "r²SCAN", "program": "The DFT code and BoltzTraP2 26.3.1", "known_error": "In our tests on 28 metals, its plasma frequencies missed the measured ones by 13% in the median and were mostly too high, most of all in the magnets Fe and FeSn, at 1.7 and 2.6 times the measured."}, "notes": ["BoltzTraP2 interpolated the bands from 12390 irreducible k-points. The sums over the Fermi surface are at 300 K, without spin–orbit coupling. The plasma frequency is Drude's, unscreened. All electrons are taken to have one mean free path λ, which isn't calculated. Correlations that make electrons heavier are left out."], "values": {"plasma_frequency_eV": 5.5, "rms_fermi_velocity_1e5_m_per_s": 4.38, "resistivity_times_mean_free_path_1e-16_ohm_m2": 7.6, "lowest_plasma_frequency_eV": 5.42, "highest_plasma_frequency_eV": 5.65, "resistivity_times_mean_free_path_along_best_axis_1e-16_ohm_m2": 7.1, "resistivity_times_mean_free_path_along_worst_axis_1e-16_ohm_m2": 7.89}, "structure": {"cell": {"a": 9.605, "c": 4.539}, "sites": [["Hf", "2a", 0, 0, 0], ["Zr", "8h", 0.3351, 0.3351, 0], ["Zr", "8i", 0.3319, 0, 0]], "relaxed_in": "r²SCAN", "starting_structure": "a calculated one from the Alexandria database"}, "ground_state": {"method": "r²SCAN", "program": "dft", "energy_above_hull_meV_per_atom": 82, "magnetic_order": "none"}, "notes_on_the_results": {"notes": ["The plasma frequency is 5.42 eV in the ab plane and 5.65 along c, with a root mean square of 5.50. On their own k-mesh, these sums have 1.40 states per eV and atom at the Fermi level.", "The resistivity times λ is 7.89 × 10⁻¹⁶ Ω m² in the ab plane and 7.10 along c, with a harmonic mean of 7.60.", "The remaining notes are on the crystal's structure and ground state.", "Another structure of this formula, one built by analogy with a form of HfZr₂Zn₆, in space group P6/mmm, lies 81 meV per atom below the crystal."]}, "run_times": {"this_property": ["r²SCAN single point with band energies (9 atoms, 192 k-points, bands at 46 k-points): 18 s on 4 vCPUs (Intel Xeon).", "r²SCAN single point with band energies, 21 runs (9 atoms, 192 k-points): from 6 s (bands at 110 k-points) to 70 s (bands at 1,549 k-points) on 16 vCPUs, summing to 12 min.", "BoltzTraP2, band interpolation and Boltzmann transport, 5 runs (9 atoms, 12 bands): from 5 s (46 irreducible k-points) to 23 s (1,595 irreducible k-points) on 4 vCPUs (AMD EPYC), summing to 49 s.", "BoltzTraP2, band interpolation and Boltzmann transport, 2 runs (9 atoms, 12 bands): 86 s (4,305 irreducible k-points) and 14 min (12,390 irreducible k-points) on 32 vCPUs.", "Together these used 12 vCPU-hours."]}}